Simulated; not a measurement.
{"formula": "NiTiO3", "space_group": "R-3", "property": "the electronic and static permittivities, Born charges and optical vibrations at Γ", "method": {"name": "the dielectric response, starting from the crystal as relaxed in r²SCAN+U (U = 2.4 eV on Ni and 1.4 eV on Ti)", "program": "our DFT code", "run_in": "r²SCAN+U, with HSE06's ε∞", "by_quantity": ["birefringence: HSE06, on the structure from r²SCAN+U, of the electrons alone, at long wavelengths; in size", "electronic permittivity: HSE06, on the structure from r²SCAN+U", "refractive index: HSE06, on the structure from r²SCAN+U, of the electrons alone, at long wavelengths"], "in_general": "Perturbation theory gives the electronic permittivity and, except in most magnets, the Born charges. Where it can't take the ground state's functional, another stands in. Harmonic vibrations give the ions' part. Against measurements, r²SCAN's electronic permittivity was typically 5% off (HSE06's 2%), at worst 31% high or 66% low, and the top frequency 3%. Across 120 crystals, r²SCAN's static permittivity was typically 4% off below 20, and 21% above. Our DFT code gives the electrons' response and force constants. A repeat uses VASP. Our own scripts take slopes where runs give only forces or Berry phases, impose symmetry and sum rules, find the modes, and apply Gonze and Lee's formulas."}, "structure": {"cell": {"a": 5.042, "c": 13.797}, "sites": [["Ni", "6c", 0, 0, 0.1496], ["Ti", "6c", 0, 0, 0.356], ["O", "18f", 0.0157, 0.7015, 0.2533]], "relaxed_in": "r²SCAN+U (U = 2.4 eV on Ni and 1.4 eV on Ti)", "starting_structure": "a measured one from the Crystallography Open Database"}, "values": {"electronic_permittivity": "5.15 (in HSE06, on the structure from r²SCAN+U)", "static_permittivity": 18.1, "refractive_index": "2.269 (in HSE06, on the structure from r²SCAN+U)", "birefringence": "0.151 (in HSE06, on the structure from r²SCAN+U)", "lowest_optical_vibration_at_Γ_in_cm⁻¹": "193 (in r²SCAN+U)", "highest_vibration_at_Γ_without_the_longitudinal_shift_in_cm⁻¹": "706 (in r²SCAN+U)", "highest_vibration_at_Γ_with_the_longitudinal_shift_in_cm⁻¹": 788}, "notes_on_the_results": {"notes": ["Our DFT code calculated the vibrations at Γ and the Born charges in r²SCAN+U, from the forces and the Berry phases with atoms moved, for the relaxed crystal, in its magnetic order. Perturbation theory here doesn't take that functional with spin, so the electronic permittivity is HSE06's, on the same structure. The field's k-mesh was a little too coarse. So the response is corrected by half of the change that PBEsol+U shows from that mesh to a converged one, since HSE06's electronic permittivity changed by about that share in our tests. Uncorrected, its mean is 5.11. In our tests HSE06's electronic permittivity was 5% below the measured one in MnO, and 7 to 25% below PBEsol+U's in four oxides.", "Electronic permittivity ε∞, with the ions held: 5.38 in the plane of a and b and 4.70 along c, with a mean of 5.15. Well below the gap and above the vibrations, the mean gives a refractive index of 2.269, and the birefringence is 0.151, with the lower index for a field along c.", "Born charges in e, as means over directions: Ni +2.33, Ti +5.10 (principal values +3.80, +5.75 and +5.75), O −2.48 (principal values −3.70, −2.39 and −1.34).", "Static permittivity, with the ions free and the cell held: 20.5 in the plane of a and b and 13.4 along c, with a mean of 18.1. Of the 13.0 that the ions add to the mean, 6.33 comes from the vibration at 311 cm⁻¹ (kinetic energy 80% O and 12% Ni), 1.93 from that at 542 cm⁻¹ (87% O and 12% Ti) and 1.72 from that at 283 cm⁻¹ (54% Ni and 43% O). The lowest vibration that adds 0.1 or more is at 238 cm⁻¹ (49% Ni and 44% Ti), and adds 0.30. The polar vibrations' mean frequency, weighted by what each adds and taken over inverse squares, is 341 cm⁻¹.", "Optical vibrations at Γ, without the longitudinal shift, run from 193 to 706 cm⁻¹, and number 27. The lowest one's kinetic energy is 79% Ni and 19% Ti, and the highest one's 99% O. With the field that a long polar wave brings, the highest frequency in any direction is 788 cm⁻¹, and that vibration's kinetic energy is 69% O and 28% Ti.", "For comparison, the crystal was relaxed again and calculated wholly in PBEsol, with a U of 6.2 eV on Ni. Its volume there is 0.7% smaller. That gives a mean electronic permittivity of 5.96 and a static one of 20.1, with the lowest vibration at 191 cm⁻¹."], "on_the_method": {"caveats": ["Our DFT code calculated the vibrations at Γ and the Born charges in r²SCAN+U, from the forces and the Berry phases with atoms moved, for the relaxed crystal, in its magnetic order. Perturbation theory here doesn't take that functional with spin, so the electronic permittivity is HSE06's, on the same structure. The field's k-mesh was a little too coarse. So the response is corrected by half of the change that PBEsol+U shows from that mesh to a converged one, since HSE06's electronic permittivity changed by about that share in our tests. Uncorrected, its mean is 5.11. In our tests HSE06's electronic permittivity was 5% below the measured one in MnO, and 7 to 25% below PBEsol+U's in four oxides."]}}, "run_times": {"this_calculation": ["Our DFT code, r²SCAN+U finite-difference Γ-point phonons with their ground state (20 atoms, 49 k-points, spin-polarised): 25 min on 16 vCPUs (Intel Xeon).", "Our DFT code, r²SCAN+U single point with Berry-phase polarisation, 11 runs (20 atoms, 5×5×5 k-mesh, spin-polarised): 25 s to 3.2 min each on 16 vCPUs, summing to 19 min.", "Our DFT code, HSE06 single point (20 atoms, 16 k-points, spin-polarised): 49 s on 16 vCPUs (AMD EPYC).", "Our DFT code, HSE06 DFPT permittivity and Born charges with their ground state (20 atoms, 16 k-points, spin-polarised): 19 min on 16 vCPUs (AMD EPYC).", "Our DFT code, PBEsol+U single point (20 atoms, 49 k-points, spin-polarised): 14 s on 4 vCPUs (Intel Xeon).", "Our DFT code, PBEsol+U single point, 2 runs (20 atoms, 242 k-points, spin-polarised): 10 to 32 s each on 16 vCPUs.", "Our DFT code, PBEsol+U single point with band energies, 6 runs (20 atoms, 242 k-points, spin-polarised): from 12 s (bands at 46 k-points) to 17 s (bands at 31 k-points) on 16 vCPUs, summing to 89 s.", "Our DFT code, PBEsol+U DFPT permittivity and Born charges with their ground state, 2 runs (20 atoms, spin-polarised): 67 s (16 k-points) and 5.5 min (49 k-points, 128-point k-mesh for the field's response in a reduced basis) on 16 vCPUs.", "Our DFT code, PBEsol+U relaxation (20 atoms, 49 k-points, spin-polarised, 7 steps): 14 s on 16 vCPUs (Intel Xeon).", "Our DFT code, PBEsol+U DFPT Γ-point phonons, permittivity and Born charges with their ground state (20 atoms, 49 k-points, 128-point k-mesh for the field's response in a reduced basis, spin-polarised): 10 min on 16 vCPUs (Intel Xeon).", "Together these used 22 vCPU-hours."]}}